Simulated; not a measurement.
{"formula": "Ca2ZrTiO6", "space_group": "P2_1/c", "property": "Seebeck coefficient against doping and temperature", "of": {"carriers": "holes"}, "method": {"name": "Boltzmann equation at a constant relaxation time, on HSE06's bands with spin–orbit coupling, as our own script fitted them to its levels and r²SCAN's", "program": "The DFT code and BoltzTraP2 26.3.1", "known_error": "In our only tests with gaps over 1 eV in r²SCAN, on three oxides and TiCoSb, whose gaps reach 2.2 eV, it fell short of all 14 measured coefficients, typically by a third."}, "notes": ["BoltzTraP2 interpolated the bands from 209 k-points that symmetry leaves distinct, and misses further points near the edges by about 5 meV.", "Each mass is that of one parabolic band with as many holes and the same conductivity or Seebeck coefficient.", "The values without an axis are for grains of all orientations side by side. In so low a symmetry the axes are the conductivity's principal ones, which are found anew at each doping and temperature.", "While one sign of carrier conducts, the coefficient depends on how the relaxation time changes with energy, and not on its length. The second set of values has scattering in proportion to the density of states, which in doped crystals missed measurements by more, nearly always falling short, and sometimes had the wrong sign.", "Doping only moves the Fermi level in the static crystal's bands, which is crude at 10²¹ per cm³. Phonon drag and polarons are left out, and whether the crystal can be so doped or so heated isn't calculated.", "The remaining notes are on the crystal's structure and ground state.", "In a wide-gap oxide of Ti, V, Nb, Ta, Mo or W, the gap in r²SCAN is typically 0 to 15% below the measured edge of absorption, by our tests."], "caution": "Some of these results are doubtful; see the notes after them.", "values": {"net_doping_per_cm3": [1e+18, 1e+19, 1e+20, 1e+21], "seebeck_coefficient_microvolt_per_K": {"300 K": [660, 464, 283, 160], "600 K": [842, 644, 447, 263], "900 K": [913, 715, 517, 323]}, "seebeck_coefficient_with_scattering_by_density_of_states_microvolt_per_K": {"300 K": [519, 322, 137, -6], "600 K": [687, 489, 292, 111], "900 K": [778, 580, 383, 194]}, "seebeck_coefficient_by_axis_microvolt_per_K": {"best conducting": {"300 K": [620, 424, 240, 121], "600 K": [807, 609, 413, 234], "900 K": [889, 691, 493, 302]}, "second": {"300 K": [702, 506, 327, 186], "600 K": [861, 663, 466, 287], "900 K": [936, 738, 540, 344]}, "third": {"300 K": [733, 536, 348, 196], "600 K": [873, 675, 478, 275], "900 K": [916, 718, 520, 324]}}, "conductivity_over_relaxation_time_1e18_per_ohm_m_s": {"300 K": [0.011, 0.11, 0.98, 6.4], "600 K": [0.0047, 0.047, 0.46, 4.2], "900 K": [0.0035, 0.035, 0.35, 3.4]}, "conductivity_over_relaxation_time_by_axis_1e18_per_ohm_m_s": {"best conducting": {"300 K": [0.019, 0.19, 1.7, 8.3], "600 K": [0.0059, 0.059, 0.58, 4.9], "900 K": [0.0039, 0.039, 0.39, 3.6]}, "second": {"300 K": [0.0072, 0.071, 0.67, 5.5], "600 K": [0.0041, 0.041, 0.4, 3.8], "900 K": [0.0034, 0.034, 0.34, 3.4]}, "third": {"300 K": [0.0064, 0.064, 0.63, 5.3], "600 K": [0.0041, 0.041, 0.4, 3.8], "900 K": [0.0032, 0.032, 0.32, 3.1]}}, "fermi_level_below_the_valence_band_top_eV": {"300 K": [-0.12, -0.06, 0.0, 0.07], "600 K": [-0.36, -0.24, -0.12, 0.0], "900 K": [-0.62, -0.44, -0.26, -0.08]}, "conductivity_mass_in_electron_masses": {"300 K": [2.6, 2.6, 2.9, 4.4], "600 K": [6.0, 6.0, 6.1, 6.7], "900 K": [8.0, 8.0, 8.1, 8.4]}, "seebeck_mass_in_electron_masses": {"300 K": [3.6, 3.7, 4.1, 6.7], "600 K": [7.4, 7.4, 7.5, 8.1], "900 K": [8.6, 8.6, 8.6, 8.8]}, "highest_power_factor_over_relaxation_time_1e10_W_per_m_K2_s": {"300 K": 16, "600 K": 29, "900 K": 35}, "doping_at_that_power_factor_per_cm3": {"300 K": 1e+21, "600 K": 1e+21, "900 K": 1e+21}, "seebeck_coefficient_at_that_power_factor_microvolt_per_K": {"300 K": 160, "600 K": 263, "900 K": 323}, "gap_of_these_bands_eV": 4.56}, "structure": {"cell": {"a": 5.47, "b": 5.62, "c": 9.523, "beta": 124.81}, "sites": [["Ca", "4e", 0.2623, 0.0491, 0.7501], ["Zr", "2a", 0, 0, 0], ["Ti", "2d", 0.5, 0, 0.5], ["O", "4e", 0.1645, 0.0303, 0.2582], ["O", "4e", 0.2601, 0.6975, 0.0487], ["O", "4e", 0.3556, 0.2119, 0.0503]], "relaxed_in": "r²SCAN", "starting_structure": "a calculated one from the Alexandria database"}, "ground_state": {"method": "r²SCAN", "program": "dft", "energy_above_hull_meV_per_atom": 13, "magnetic_order": "none"}, "notes_on_the_results": {"notes": ["The bands are r²SCAN's, corrected by a fit to HSE06's own levels at 38 k-points. Near the edges the fit misses a point that is left out of it by about 5 meV, on average.", "The bands have a gap of 4.56 eV, against a gap of 3.43 eV in r²SCAN with spin–orbit coupling.", "Within 0.3 eV of their top, the valence bands have maxima at Γ (one valley), at Γ (one valley, 0.04 eV lower), at a point near k = (0.08, 0, −0.08) (2 valleys, 0.11 eV lower), at a point near k = (0.47, 0.36, −0.26) (one valley, 0.12 eV lower) and further off at other points. Here k is in the reciprocal axes of the conventional cell. Valleys with a barrier of under 15 meV between them count as one.", "The highest power factor is sought among the dopings of 10¹⁷ to 10²¹ per cm³ that give the coefficient the carriers' own sign, and leave the Fermi level within 0.5 eV of the gap. At 300, 600 and 900 K it is still rising at one of those limits."]}, "run_times": {"this_property": ["r²SCAN+SOC single point with band energies, 5 runs (20 atoms, 36 k-points): from 14 s (bands at 12 k-points) to 73 s (bands at 95 k-points) on 16 vCPUs, summing to 3.2 min.", "Gaussian-process model of a hybrid's correction to the bands, 3 runs: 2 s each on 4 vCPUs, summing to 6 s.", "HSE06+SOC single point with band energies, 3 runs (20 atoms, 18 k-points, light settings): from 86 s to 1.9 min (both of those: bands at 9 k-points) on 16 vCPUs, summing to 5.2 min.", "BoltzTraP2, band interpolation and Boltzmann transport (20 atoms, 21 bands, 209 irreducible k-points): 7 s on 4 vCPUs (Intel Xeon).", "BoltzTraP2, band interpolation and search for valleys (20 atoms, 21 bands, 209 irreducible k-points): 3 s on 4 vCPUs (Intel Xeon).", "Together these used 2.3 vCPU-hours."]}}